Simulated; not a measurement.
{"formula": "LaFe2Ga3", "space_group": "Cmcm", "property": "altermagnetism and spin splitting", "method": {"name": "r²SCAN", "program": "dft", "known_error": "Its classing of a given order agreed with a second analysis for all 137 antiferromagnets in our tests, so it is as sure as the calculated order and structure."}, "notes": ["The remaining notes are on the crystal's structure and ground state.", "r²SCAN puts the magnetic metals Cr, Fe and Co too low in energy beside many of their compounds, so one that has been made can seem unstable, most of all where that element is among its competing phases.", "r²SCAN can give a metal moments that are too large, or that the real one lacks, and can choose the wrong order."], "structure": {"cell": {"a": 10.18, "b": 8.16, "c": 5.128}, "sites": [["La", "4c", 0, 0.1774, 0.25], ["Fe", "8e", 0.2934, 0, 0], ["Ga", "4c", 0, 0.5662, 0.25], ["Ga", "8g", 0.1932, 0.7759, 0.25]], "relaxed_in": "r²SCAN", "starting_structure": "a calculated one from the Alexandria database"}, "values": {"is_altermagnet": false, "largest_spin_moment_within_a_sphere_μB": 2.55, "best_other_order_less_best_altermagnet_meV_per_magnetic_atom": -390}, "ground_state": {"method": "r²SCAN", "program": "dft", "energy_above_hull_meV_per_atom": 114, "magnetic_order": "antiferromagnetic"}, "notes_on_the_results": {"notes": ["In the calculated order, spins are parallel out to 2.56 Å, and opposed in all of the Fe–Fe pairs at 4.17 Å and in all at 4.21 Å. The real crystal's pattern can be another.", "It isn't an altermagnet, since an inversion takes one spin's atoms to the other's, which makes the two spins' bands the same at every k-point. Of the orders that were searched, the best altermagnet lies 390 meV per Fe higher. That compares the best order of each sort on the structure and k-points of the search's rougher runs, and so leaves out what each gains by relaxing."]}}